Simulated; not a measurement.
{"formula": "KTcO4", "space_group": "I4_1/a", "property": "lattice thermal conductivity", "of": {"temperature_K": 300}, "method": {"name": "the phonons' Boltzmann equation with three-phonon, four-phonon and isotope scattering, and wave-like tunnelling between branches, on forces from r²SCAN", "program": "The DFT code, and phono3py 4.13, with our own scripts for the force constants, the four-phonon rates and the isotopes' scattering", "known_error": "In our test of r²SCAN near 300 K on 44 crystals that are bonded in three dimensions, it lay typically 13% above single crystals' measured values and 50% above polycrystals', and one in ten was off by a factor of 2. Our first tests had four-phonon rates from the quartic constants alone. With this record's method, on r²SCAN's or r²SCAN+rVV10's forces from the DFT code, 68 crystals' conductivities near 300 K lay a median of 12% above their measured values, and missed them by a factor of 1.3 on average. Most of those have no molecular ion."}, "notes": ["The crystal is taken as perfectly ordered, and any mixing of its elements on one kind of site, as in a solid solution, would usually lower the conductivity, and greatly if their masses differ widely.", "The conductivity is a mean over directions, for the perfect lattice as it is at 0 K, whether or not that survives to this temperature.", "The force constants were fitted to the forces in 118 randomly displaced supercells, with Born charges found by perturbation theory with r²SCAN.", "The strongest bonds set the cubic forces' share, which says little of a loosely held atom.", "The carriers' medians are weighted by the heat that each mode carries, and that of the free path needn't be the product of the other two. These medians follow whichever modes still carry the heat, so more scattering can raise them.", "Branches are counted from the lowest at each wavevector.", "The phonons' mesh has 810 wavevectors, and a listed mode's share of the heat is that of all its equivalent wavevectors together. The modes nearest Γ also stand for the longer waves that the mesh misses, so their shares, and those of the lowest frequencies, depend on the mesh. The four-phonon rates are sampled at random, so the lifetime and share of a mode that is scattered mostly that way can be far off.", "Tunnelling between branches is in the conductivity, and is left out of the shares of the heat and of the medians.", "Tc is taken as one isotope, and the defects that radioactive decay leaves in a real crystal, which lower its conductivity, are left out.", "Wavevectors q are in the reciprocal axes of the conventional cell.", "The remaining notes are on the crystal's structure and ground state.", "The gap in r²SCAN is typically 20 to 30% too narrow, by our tests."], "caution": "Some of these results are doubtful; see the notes after them.", "structure": {"origin_choice": 2, "cell": {"a": 5.657, "c": 12.62}, "sites": [["K", "4a", 0, 0.25, 0.125], ["Tc", "4b", 0, 0.25, 0.625], ["O", "16f", 0.1198, 0.0314, 0.7024]], "relaxed_in": "r²SCAN", "starting_structure": "a calculated one from the Materials Project"}, "values": {"conductivity_W_per_m_K": 1.0, "conductivity_by_axis_W_per_m_K": {"a": 1.1, "b": 1.1, "c": 1.0}, "isotopically_pure_conductivity_W_per_m_K": null, "conductivity_in_100_nm_grains_W_per_m_K": 0.95, "conductivity_by_axis_within_one_100_nm_grain_W_per_m_K": {"a": 0.96, "b": 0.96, "c": 0.91}, "frequency_below_which_heat_is_carried_in_100_nm_grains_cm-1": {"50%": 50, "90%": 903}, "percent_of_heat_by_the_lowest_three_branches_in_100_nm_grains": 64, "lattice_thermal_diffusivity_mm2_per_s": 0.55, "isochoric_heat_capacity_MJ_per_m3_K": 1.88, "heat_carriers": {"median_free_path_nm": 5.9, "median_speed_km_per_s": 1.7, "median_lifetime_ps": 3.5, "percent_of_heat_capacity_that_carries_half_the_heat": 2.3}, "frequency_below_which_heat_is_carried_cm-1": {"50%": 46, "90%": 368}, "percent_of_heat_by_frequency_cm-1": {"0 to 100": 76, "100 to 200": 7, "200 to 300": 0, "300 to 400": 7, "400 to 500": 0, "500 to 600": 0, "600 to 700": 0, "700 to 800": 0, "800 to 900": 0, "900 to 1000": 9}, "percent_of_heat_by_branch": {"1": 25, "2": 20, "3": 23, "4": 3, "5": 2, "6": 1, "7 to 36": 26}, "modes_that_carry_the_most_heat": [{"branch": 3, "at": "q = (1/9, 0, 0)", "equivalent_wavevectors": 4, "frequency_cm-1": 23, "speed_km_per_s": 3.5, "lifetime_ps": 12, "percent_of_heat": 3.6}, {"branch": 3, "at": "q = (1/9, 0, 1/5)", "equivalent_wavevectors": 8, "frequency_cm-1": 30, "speed_km_per_s": 3.4, "lifetime_ps": 7.5, "percent_of_heat": 3.2}, {"branch": 1, "at": "q = (1/9, 1/9, 0)", "equivalent_wavevectors": 4, "frequency_cm-1": 16, "speed_km_per_s": 2.1, "lifetime_ps": 26, "percent_of_heat": 2.2}, {"branch": 3, "at": "q = (0, 0, 1/5)", "equivalent_wavevectors": 2, "frequency_cm-1": 18, "speed_km_per_s": 3.3, "lifetime_ps": 22, "percent_of_heat": 2.1}, {"branch": 1, "at": "q = (1/9, 0, 1/5)", "equivalent_wavevectors": 8, "frequency_cm-1": 15, "speed_km_per_s": 1.8, "lifetime_ps": 17, "percent_of_heat": 2.0}, {"branch": 2, "at": "q = (1/9, 0, 0)", "equivalent_wavevectors": 4, "frequency_cm-1": 14, "speed_km_per_s": 2.1, "lifetime_ps": 16, "percent_of_heat": 1.8}, {"branch": 1, "at": "q = (1/9, 0, 0)", "equivalent_wavevectors": 4, "frequency_cm-1": 14, "speed_km_per_s": 2.5, "lifetime_ps": 11, "percent_of_heat": 1.6}, {"branch": 2, "at": "q = (1/9, 0, 1/5)", "equivalent_wavevectors": 8, "frequency_cm-1": 18, "speed_km_per_s": 2.3, "lifetime_ps": 7.9, "percent_of_heat": 1.5}], "heat_capacity_weighted_anharmonic_linewidth_percent_of_frequency": 3.5, "that_linewidth_without_four_phonon_scattering_percent": 2.3, "cubic_forces_at_classical_thermal_displacements_percent_of_harmonic": 14, "four_phonon_percent_of_heat_carrying_phonons_scattering": 24, "tunnelling_percent_of_conductivity": 18}, "ground_state": {"method": "r²SCAN", "program": "dft", "energy_above_hull_meV_per_atom": 0, "magnetic_order": "none"}, "notes_on_the_results": {"notes": ["The isotopes' scattering is by Tamura's formula, with each atom's density of modes from our own sum over 27,777 wavevectors, in place of phono3py's widths.", "The four-phonon rates are our own sum of the golden rule. Beside the quartic constants, their amplitude has the cubic ones in second order, which cancel much of the quartic term where stiff bonds swing. Here four-phonon scattering still gives much of the mean linewidth. Small errors in the fitted constants can spoil that cancellation, so the linewidth may be too high, and the conductivity too low.", "Resonances, which the three-phonon rates already count, are subtracted from the four-phonon ones, and a rate that then falls below zero is set to zero.", "The isotopically pure conductivity isn't given, since it's sensitive to the four-phonon rates. A mode whose rate is set to zero may be left with hardly any scattering but the isotopes'.", "The conductivity would be 79% higher without four-phonon scattering, and unchanged in the relaxation-time approximation. The rise without four-phonon scattering is more than those collisions' share suggests, partly since it rests on modes with little other scattering, which are sampled coarsely.", "Our own correction for the longest sound waves, which phono3py's mesh samples poorly, gives 8% of the conductivity.", "The grains' walls are taken to scatter every phonon. The conductivity in grains includes 0.19 W/(m K) of tunnelling, which was calculated again with the walls' scattering added to the modes' widths. The values by axis within one grain include tunnelling.", "Tunnelling isn't calculated again for the mean value without four-phonon scattering, but is held at 0.19 W/(m K).", "By the fitted force constants, the lowest optical mode at Γ is 68 cm⁻¹, moving the atoms mostly along c, with 59% of its kinetic energy on Tc, 30% on O and 11% on K; and the lowest mode of the waves that double the cell, at the zone-boundary point q = (0, 0, 1), is 46 cm⁻¹, moving the atoms mostly perpendicular to c, with 44% of its kinetic energy on Tc, 41% on O and 15% on K. A mode can be low because its atoms are heavy, so these shares needn't show which atom is held most loosely.", "A separate calculation of its harmonic spectrum, by frozen waves, found no imaginary mode at its own wavevectors.", "The remaining notes are on the crystal's structure and ground state.", "Learned potentials relaxed some other structures of this formula and put them higher, and DFT didn't calculate them, so one may still be lower."]}, "run_times": {"this_property": ["Drawing of randomly displaced supercells: 2 s on 4 vCPUs (AMD EPYC).", "r²SCAN single point, 56 runs: from 7 s (48 atoms, 2×2×2 k-mesh) to 14 s (60 atoms, 9 k-points) on 16 vCPUs (AMD EPYC), summing to 8.9 min.", "r²SCAN single point, 66 runs: from 8 s (36 atoms, 4 k-points) to 26 s (36 atoms, 12 k-points) on 4 vCPUs (AMD EPYC), summing to 19 min.", "r²SCAN DFPT permittivity and Born charges with their ground state (12 atoms, 4×4×4 k-mesh, further k-points of its own for the field's response): 9 s on 16 vCPUs (AMD EPYC).", "phono3py and our own script, phonon Boltzmann transport with three-phonon scattering and randomly sampled four-phonon processes, after a fit of force constants to given forces (12 atoms, 810 three-phonon q-points): 12 min on 16 vCPUs (AMD EPYC).", "Together these used 7.0 vCPU-hours."]}}